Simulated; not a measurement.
{"formula": "SrMg2In", "space_group": "P4/nmm", "property": "plasma frequency and Fermi velocity", "method": {"name": "r²SCAN", "program": "The DFT code and BoltzTraP2 26.3.1", "known_error": "In our tests on 28 metals, its plasma frequencies missed the measured ones by 13% in the median and were mostly too high, most of all in the magnets Fe and FeSn, at 1.7 and 2.6 times the measured."}, "notes": ["BoltzTraP2 interpolated the bands from 1386 irreducible k-points. The sums over the Fermi surface are at 300 K, without spin–orbit coupling. The plasma frequency is Drude's, unscreened. All electrons are taken to have one mean free path λ, which isn't calculated. Correlations that make electrons heavier are left out."], "values": {"plasma_frequency_eV": 4.12, "rms_fermi_velocity_1e5_m_per_s": 6.41, "resistivity_times_mean_free_path_1e-16_ohm_m2": 19.8, "lowest_plasma_frequency_eV": 1.7, "highest_plasma_frequency_eV": 4.9, "resistivity_times_mean_free_path_along_best_axis_1e-16_ohm_m2": 14.1, "resistivity_times_mean_free_path_along_worst_axis_1e-16_ohm_m2": 100}, "structure": {"origin_choice": 2, "cell": {"a": 4.571, "c": 11.497}, "sites": [["Sr", "2c", 0.25, 0.25, 0.2595], ["Mg", "2a", 0.75, 0.25, 0], ["Mg", "2c", 0.25, 0.25, 0.5683], ["In", "2c", 0.25, 0.25, 0.8351]], "relaxed_in": "r²SCAN", "starting_structure": "a calculated one from the Alexandria database"}, "ground_state": {"method": "r²SCAN", "program": "dft", "energy_above_hull_meV_per_atom": 79, "magnetic_order": "none"}, "notes_on_the_results": {"notes": ["The plasma frequency is 4.90 eV in the ab plane and 1.70 along c, with a root mean square of 4.12. On their own k-mesh, these sums have 0.47 states per eV and atom at the Fermi level.", "The resistivity times λ is 14.1 × 10⁻¹⁶ Ω m² in the ab plane and 100 along c, with a harmonic mean of 19.8."]}, "run_times": {"this_property": ["r²SCAN single point with band energies, 2 runs (8 atoms, 196 k-points): 19 s (bands at 40 k-points) and 28 s (bands at 92 k-points) on 4 vCPUs (Intel Xeon).", "r²SCAN single point with band energies, 7 runs (8 atoms, 196 k-points): from 13 s (bands at 320 k-points) to 41 s (bands at 1,386 k-points) on 16 vCPUs (Intel Xeon), summing to 2.3 min.", "BoltzTraP2, band interpolation and Boltzmann transport, 5 runs (8 atoms): from 7 s (8 bands, 225 irreducible k-points) to 20 s (8 bands, 1,386 irreducible k-points) on 4 vCPUs (Intel Xeon), summing to 51 s.", "Together these used 44 vCPU-minutes."]}}